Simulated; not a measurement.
{"formula": "Na3Bi3US8", "space_group": "R-3m", "property": "altermagnetism and spin splitting", "method": {"name": "r²SCAN+rVV10", "program": "dft", "known_error": "Its classing of a given order agreed with a second analysis for all 137 antiferromagnets in our tests, so it is as sure as the calculated order and structure."}, "notes": ["These values belong to the calculated collinear order, which may well not be the real one, and another order would have others.", "The values leave out spin–orbit coupling.", "The remaining notes are on the crystal's structure and ground state.", "A partly filled 5f shell has several states in r²SCAN, and a calculation can end in one that is up to 0.1 eV per atom above the lowest, with another gap and another ranking of the magnetic orders.", "The moments on uranium are the spins alone, without the orbital moment, which opposes the spin and is usually as large or larger. The real moments on uranium, and their order, may be quite different, or they may vanish.", "r²SCAN puts the filled 5f levels of uranium too high and the empty ones too low, so the real gap may be much wider than r²SCAN's.", "The ground state's band edges weren't searched for again with spin–orbit coupling, so its gap with that may be too wide. The ground state's two gaps alone don't show whether spin–orbit coupling has inverted the bands.", "With spin–orbit coupling a gap in r²SCAN+rVV10 is usually too narrow, unless the bands are inverted, so it needn't be nearer the real one than the gap without.", "r²SCAN+rVV10 can choose the wrong magnetic order, or give one to a crystal that really has none."], "caution": "The crystal's structure or ground state is in some doubt; see the notes after the results.", "values": {"is_altermagnet": false, "largest_spin_moment_within_a_sphere_μB": 1.9}, "structure": {"cell": {"a": 8.075, "c": 19.939}, "sites": [["Na", "9d", 0.5, 0, 0.5], ["Bi", "9e", 0.5, 0, 0], ["U", "3a", 0, 0, 0], ["S", "6c", 0, 0, 0.2528], ["S", "18h", 0.1608, 0.8392, 0.0766]], "relaxed_in": "r²SCAN+rVV10", "starting_structure": "a calculated one from the Alexandria database"}, "ground_state": {"method": "r²SCAN+rVV10", "program": "dft", "energy_above_hull_meV_per_atom": 22, "magnetic_order": "antiferromagnetic"}, "notes_on_the_results": {"notes": ["In the calculated order, spins are opposed in 2/3 of the U–U pairs at 8.08 Å and in 2/3 at 8.12 Å. The real crystal's pattern can be another.", "It isn't an altermagnet, since a translation takes one spin's atoms to the other's, which makes the two spins' bands the same at every k-point. None of the orders that were searched is one.", "The remaining notes are on the crystal's structure and ground state.", "In its magnetic order, a distortion strains the crystal by up to 0.3%, which is averaged out in the structure that is given."]}}